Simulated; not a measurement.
{"formula": "Ge3Te2Se", "space_group": "P3m1", "property": "Raman spectrum", "method": {"name": "harmonic modes at Γ, from force constants by displacements in r²SCAN+rVV10, and Born charges and Raman tensors by perturbation theory in r²SCAN, with Placzek's formula for a powder's areas at 532 nm and 300 K, off resonance", "program": "The DFT code, with our own scripts for the modes, their symmetries and their areas", "known_error": "In our tests on 40 insulators, half of 110 measured Raman lines were met within 1.4%, and nine in ten within 7%; the line of largest area was the one that is measured strongest in 8 of 10 crystals (whose spectra we took from memory), and no efficiency was set against a measured one."}, "notes": ["Strongest means of largest area. Widths aren't calculated, and a narrow line may stand taller.", "Only a few kinds of bond are examined in naming a mode's motion, so it may also stretch others.", "Polar modes are given at their transverse frequencies, with only the Raman area that is scattered within about 15 cm⁻¹ of those. Their longitudinal and oblique waves scatter at other frequencies, and are left out of the lines, the total and the shares.", "Stability away from Γ wasn't calculated.", "The values leave out spin–orbit coupling.", "The remaining notes are on the crystal's structure and ground state.", "Without spin–orbit coupling, a narrow gap in r²SCAN+rVV10 of a compound of Sb, Te, Hg or Tl can be too wide as well as too narrow.", "With spin–orbit coupling a gap in r²SCAN+rVV10 is usually too narrow, so it needn't be nearer the real one than the gap without."], "caution": "Some of these results are doubtful; see the notes after them.", "structure": {"cell": {"a": 4.093, "c": 10.596}, "sites": [["Ge", "1a", 0, 0, 0], ["Ge", "1b", "1/3", "2/3", 0.309], ["Ge", "1c", "2/3", "1/3", 0.6558], ["Te", "1a", 0, 0, 0.4506], ["Te", "1b", "1/3", "2/3", 0.797], ["Se", "1c", "2/3", "1/3", 0.1179]], "relaxed_in": "r²SCAN+rVV10", "starting_structure": "a calculated one from the Open Quantum Materials Database"}, "values": {"lines_allowed_by_symmetry": 10, "strongest_line_cm-1": 95, "strongest_line_percent_of_area": 81, "strongest_line_efficiency_1e-9_per_cm_per_sr": 2400000, "total_efficiency_1e-9_per_cm_per_sr": 2900000, "lines": [{"frequency_cm-1": 55, "symmetry": "E", "area_percent_of_strongest": 1, "kinetic_energy_and_motion": "Ge 50%, Te 45%"}, {"frequency_cm-1": 60, "symmetry": "E", "area_percent_of_strongest": 3, "kinetic_energy_and_motion": "Ge 56%, Te 30%"}, {"frequency_cm-1": 74, "symmetry": "A1", "area_percent_of_strongest": "<1", "kinetic_energy_and_motion": "Te 71%, Ge 29%"}, {"frequency_cm-1": 85, "symmetry": "A1", "area_percent_of_strongest": 1, "kinetic_energy_and_motion": "Se 43%, Ge 37%, Te 21%"}, {"frequency_cm-1": 95, "symmetry": "E", "area_percent_of_strongest": 100, "kinetic_energy_and_motion": "Ge 54%, Se 32%; stretches Ge–Te and Ge–Se"}, {"frequency_cm-1": 148, "symmetry": "E", "area_percent_of_strongest": 1, "kinetic_energy_and_motion": "Ge 46%, Se 30%, Te 24%"}, {"frequency_cm-1": 149, "symmetry": "E", "area_percent_of_strongest": 2, "kinetic_energy_and_motion": "Ge 54%, Te 42%; stretches Ge–Te"}, {"frequency_cm-1": 152, "symmetry": "A1", "area_percent_of_strongest": 13, "kinetic_energy_and_motion": "Ge 60%, Te 25%, Se 15%; stretches Ge–Te"}, {"frequency_cm-1": 192, "symmetry": "A1", "area_percent_of_strongest": "<1", "kinetic_energy_and_motion": "Ge 68%, Te 21%"}, {"frequency_cm-1": 192, "symmetry": "A1", "area_percent_of_strongest": "<1", "kinetic_energy_and_motion": "Ge 67%, Te 17%, Se 15%"}], "optical_modes_by_where_symmetry_allows_them": {"Raman and infrared": "5A1 + 5E"}, "mean_electronic_permittivity": 33.54}, "ground_state": {"method": "r²SCAN+rVV10", "program": "dft", "energy_above_hull_meV_per_atom": 45, "magnetic_order": "none"}, "notes_on_the_results": {"notes": ["With a least direct gap of only 0.71 eV in r²SCAN+rVV10, the Raman strengths are rough, and in our test a gap of 1.2 eV gave ZnO the wrong strongest line. They grow fast as a gap narrows, so any error in the gap shows in them, and a laser of 2.33 eV that is near the real gap, or above it, gives other strengths, by resonance.", "The remaining notes are on the crystal's structure and ground state.", "Learned potentials relaxed some other structures of this formula and put them higher, and DFT didn't calculate them, so one may still be lower."]}, "run_times": {"this_property": ["r²SCAN+rVV10 finite-difference Γ-point phonons with their ground state (6 atoms, 243 k-points): 34 s on 16 vCPUs (AMD EPYC).", "r²SCAN DFPT permittivity and Born charges with their ground state (6 atoms, 243 k-points, 1,125-point k-mesh for the density and further k-points of its own for the field's response): 3.2 min on 16 vCPUs (AMD EPYC).", "r²SCAN DFPT Raman tensors and χ⁽²⁾ with their ground state (6 atoms, 108 k-points, 605-point k-mesh for the density and further k-points of its own for the field's response): 26 min on 16 vCPUs (AMD EPYC).", "Together these used 8.0 vCPU-hours."]}}